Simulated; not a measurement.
{"formula": "Al(SH)Se", "space_group": "Cm", "property": "Bader charges", "method": {"name": "r²SCAN+rVV10, with Bader's analysis of the density", "program": "our DFT code", "known_error": "In our tests on over 100 crystals, our DFT code's and VASP's mean charges of an element differed by 0.01 e in the median, and by about 0.3 e at most, in perchlorates, where our DFT code's match a calculation with all the electrons."}, "notes": ["A Bader charge is not an oxidation state: in a salt it's usually smaller, and in an alloy it also counts how the atoms share the space.", "Our own script averages the atoms' charges, and gives any maximum of the density on a bond between two like atoms of a non-metal or metalloid to those atoms.", "The remaining notes are on the crystal's structure and ground state.", "The gap in r²SCAN+rVV10 is typically 20 to 30% too narrow, by our tests."], "structure": {"cell": {"a": 6.553, "b": 3.809, "c": 6.486, "beta": 92.42}, "sites": [["Al", "2a", 0, 0, 0], ["H", "2a", 0.188, 0, 0.3685], ["Se", "2a", 0.6607, 0, 0.8341], ["S", "2a", 0.9827, 0, 0.3363]], "relaxed_in": "r²SCAN+rVV10", "starting_structure": "a calculated one from the Alexandria database"}, "values": {"mean_charges_e": {"Al": 2.25, "H": 0.03, "Se": -1.49, "S": -0.79}, "mean_basin_volumes_Å3": {"Al": 6.1, "H": 5.8, "Se": 37.6, "S": 31.4}}, "ground_state": {"method": "r²SCAN+rVV10", "program": "our DFT code", "energy_above_hull_meV_per_atom": 31, "magnetic_order": "none"}, "run_times": {"this_property": ["Our DFT code, r²SCAN+rVV10 single point with Bader charges (4 atoms, 480 k-points): 22 s on 4 vCPUs (Intel Xeon)."]}}